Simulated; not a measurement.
{"formula": "Mg6Cu6Zn", "space_group": "P6/mmm", "property": "Bader charges", "method": {"name": "r²SCAN, with Bader's analysis of the density", "program": "our DFT code", "known_error": "In our tests on over 100 crystals, our DFT code's and VASP's mean charges of an element differed by 0.01 e in the median, and by about 0.3 e at most, in perchlorates, where our DFT code's match a calculation with all the electrons."}, "notes": ["Sites are numbered by element in the order of the structure's list, and are given only where an element's atoms differ by 0.05 e or more.", "A Bader charge is not an oxidation state: in a salt it's usually smaller, and in an alloy it also counts how the atoms share the space.", "Our own script averages the atoms' charges, and gives any maximum of the density on a bond between two like atoms of a non-metal or metalloid to those atoms.", "Electrons between the atoms, as in an electride, count as an atom's unless the density has a maximum there."], "values": {"mean_charges_e": {"Mg": 1.47, "Cu": -1.34, "Zn": -0.75}, "charges_of_unlike_sites_e": {"Mg1": 1.51, "Mg2": 1.45, "Mg3": 1.44}, "mean_basin_volumes_Å3": {"Mg": 6.9, "Cu": 23.1, "Zn": 24.4}}, "structure": {"cell": {"a": 5.116, "c": 9.019}, "sites": [["Mg", "2c", "1/3", "2/3", 0], ["Mg", "2d", "1/3", "2/3", 0.5], ["Mg", "2e", 0, 0, 0.3258], ["Cu", "6i", 0.5, 0, 0.2457], ["Zn", "1a", 0, 0, 0]], "relaxed_in": "r²SCAN", "starting_structure": "a calculated one from the Alexandria database"}, "ground_state": {"method": "r²SCAN", "program": "our DFT code", "energy_above_hull_meV_per_atom": 99, "magnetic_order": "none"}, "run_times": {"this_property": ["Our DFT code, r²SCAN single point with Bader charges (13 atoms, 600 k-points): 50 s on 4 vCPUs (Intel Xeon)."]}}